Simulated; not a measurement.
{"material": "amorphous In₆₅Ga₃₅ oxide", "nominal_atomic_percent": {"Ga": 14.0, "In": 26.0, "O": 60.0}, "how_its_cells_were_made": "The learned potential PET-MAD-S 1.6 cooled 6 melts of about 100 atoms (starting temperature 3000 to 3500 K) at 71 to 200 K/ps, with its pressure corrected to DFT's, to 45% of their starting temperature, and then to 300 K in a few ps. VASP, in r²SCAN+rVV10 without spin, then relaxed each glass's atoms and volume at 0 K. Springs kept the hot anions from pairing. So fast a quench leaves more disorder than a real glass has, and the composition may really crystallise or unmix.", "cell": "Number 3 of 6. One cell's values scatter about the glass's.", "atoms_in_the_cell": {"Ga": 14, "In": 26, "O": 60}, "structure": {"method": "A learned potential's quench, last relaxed in r²SCAN+rVV10 by our DFT code.", "cubic_cell_side_angstrom": 10.865, "positions_angstrom": {"Ga": [[3.28, 1.8, 10.31], [10.25, 10.13, 7.29], [10.22, 10.4, 4.47], [0.63, 7.79, 1.08], [1.45, 7.6, 8.74], [7.13, 9.97, 7.63], [3.54, 8.84, 0.04], [0.55, 4.99, 3.0], [5.31, 3.06, 4.79], [4.02, 4.55, 7.49], [2.37, 4.38, 5.32], [8.66, 4.83, 0.94], [9.19, 7.28, 3.2], [6.39, 9.55, 10.42]], "In": [[8.79, 9.89, 1.77], [7.56, 1.83, 10.48], [6.08, 3.75, 1.9], [2.63, 10.53, 8.11], [2.46, 1.11, 4.96], [5.55, 6.3, 4.79], [8.46, 4.45, 4.49], [4.42, 7.96, 7.55], [4.89, 0.67, 2.04], [5.44, 1.5, 7.47], [8.62, 2.02, 7.43], [0.59, 7.22, 5.93], [6.47, 4.88, 9.09], [0.88, 2.45, 7.91], [6.38, 6.95, 1.46], [1.46, 4.78, 10.85], [10.16, 2.1, 2.39], [3.33, 6.92, 2.62], [2.73, 3.13, 2.11], [9.75, 4.83, 8.56], [4.91, 9.67, 4.82], [7.41, 0.94, 4.68], [1.71, 10.4, 2.26], [9.04, 7.58, 9.64], [0.22, 10.67, 10.2], [8.04, 7.15, 6.54]], "O": [[9.47, 6.75, 5.02], [6.33, 10.66, 6.16], [10.04, 9.01, 3.21], [4.85, 6.02, 8.2], [7.21, 0.8, 8.52], [7.64, 8.19, 2.62], [8.91, 0.62, 3.29], [10.06, 0.75, 8.5], [10.19, 3.76, 3.79], [5.17, 3.42, 8.33], [6.16, 10.71, 3.44], [4.33, 4.63, 5.49], [4.56, 2.73, 3.03], [1.86, 9.57, 0.33], [6.77, 5.06, 0.33], [0.51, 3.86, 9.35], [10.04, 3.46, 6.94], [8.69, 8.95, 7.75], [2.34, 3.94, 7.1], [2.95, 1.17, 1.24], [4.19, 0.84, 9.0], [5.31, 5.63, 2.78], [6.97, 2.44, 6.15], [3.17, 8.62, 9.12], [3.2, 3.57, 10.86], [5.9, 9.17, 8.69], [9.2, 0.31, 5.95], [7.74, 10.69, 0.18], [10.6, 0.38, 1.23], [1.5, 0.86, 6.74], [7.15, 5.38, 5.7], [1.43, 6.85, 10.49], [7.99, 6.14, 8.36], [2.08, 3.04, 4.15], [10.6, 6.83, 8.05], [0.63, 3.52, 1.58], [4.33, 1.81, 5.72], [10.58, 6.47, 2.18], [3.42, 10.69, 3.57], [0.11, 9.25, 5.8], [3.7, 9.68, 6.54], [0.72, 0.63, 3.77], [4.21, 7.76, 4.25], [2.27, 5.26, 2.09], [0.71, 9.4, 8.52], [8.17, 5.56, 2.6], [6.93, 3.12, 3.76], [1.75, 8.26, 2.49], [5.77, 2.09, 0.65], [8.07, 3.38, 9.1], [10.09, 8.73, 0.21], [1.69, 1.19, 9.5], [1.36, 5.74, 4.62], [2.31, 7.06, 7.16], [6.13, 7.92, 6.11], [9.62, 5.69, 10.56], [4.91, 10.01, 0.52], [8.56, 2.99, 1.17], [4.35, 7.4, 0.86], [7.25, 7.94, 10.7]]}}, "density": {"method": "The volume that VASP's r²SCAN+rVV10 gave after the learned potential's quench.", "known_error": "It was 4% from the measured density (root mean square) in 45 oxide glasses and dense films.", "g_per_cm3": 6.37}, "thermal_conductivity": {"method": "Calculated by the harmonic theory of Allen and Feldman, in r²SCAN+rVV10 without spin, by our plane-wave PAW DFT code. That relaxed the cell's atoms again at its volume, to 0.003 eV/Å, and found its force constants by perturbation theory, at 500 eV and Γ. They were interpolated to 4×4×4 wavevectors, with the long-ranged forces of the Born charges. A mode's diffusivity sums its couplings to the others by the heat flux, and we gave that sum's delta function a Gaussian's standard deviation of 1 meV, which is four spacings of the lower half of the modes. The modes have Bose–Einstein statistics, and the structure is frozen at every temperature. Anharmonicity, the long free paths of sound waves, any electrons' heat and a film's interfaces are left out.", "known_error": "It usually reads low, and it failed its check on films. For about 55 bulk oxide glasses at room temperature, it gave a median 0.8 of the measured value, and 0.65 to 1.1 for eight in ten. About a quarter of those were measured as diffusivities, which we multiplied by our own heat capacities. For 19 oxide and nitride films the median was 0.8 too, but that range was 0.5 to 1.6, and it predicted the changes between one laboratory's films no better than assuming none. In–Zn and In–Ga–Zn oxides read 0.45 to 0.75, and no oxide of Hf or Zr could be checked. Other temperatures are nearly unchecked, and the cold values can be much lower still, as Si₃N₄'s was at 100 K.", "at_300_k_w_per_m_k": 0.779, "along_x_y_and_z_at_300_k_w_per_m_k": [0.739, 0.808, 0.79], "by_temperature_w_per_m_k": {"100 K": 0.434, "150 K": 0.57, "200 K": 0.666, "250 K": 0.732, "300 K": 0.779, "400 K": 0.835, "500 K": 0.866, "600 K": 0.884}}, "dielectric_response": {"method": "Perturbation theory in r²SCAN+rVV10 by our DFT code, on a shifted 2×2×2 mesh, with the ions' part from the harmonic modes at Γ. One soft mode can dominate that part in a cell.", "known_error": "These weren't themselves checked against measurements. In 356 oxide cells both constants were a median 2% above those of a method in VASP, whose static constant erred by about 25% against measured oxides. That one was 1.6 to 1.8 times too high for five of nine films with much La or Zr, and only 0.4 to 0.6 of the four highest measured constants, those of Nb₂O₅, SrTa₂O₆, LaLuO₃ and a bismuth borate.", "electronic_dielectric_constant": 4.17, "static_dielectric_constant": 12.8, "mean_born_charges_e": {"Ga": 2.94, "In": 3.25, "O": -2.09}}, "notes_on_the_results": {"remarks": ["1 of the 6 melts showed Bragg peaks at first, and ended amorphous only when cooled again, faster."]}, "run_times": ["r²SCAN+rVV10 relaxation, perturbation theory with a field and Allen–Feldman sums in our DFT code (100 atoms): 665 s on 16 vCPUs (AMD EPYC)."]}